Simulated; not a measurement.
{"material": "amorphous SiO₂/largely crystalline HfO₂ with an oxide layer of 75% Eu and 25% Pr", "family": "dipole layers between amorphous silica and largely crystalline hafnia", "design": {"dopant": "Eu", "codopant": "Pr", "share": 25}, "added_cations_1e14_per_cm2": {"Eu": 5.44, "Pr": 1.81}, "method": "Learned potentials made this structure. NEP89 quenched the two films, and PET-MAD relaxed them, and then, with every mass set to 25 u, melted the middle of the stack at 5000 K, held it at 3200 K for 4.5 ps, cooled it to 1400 K in 9 ps and then to 100 K, and relaxed it. r²SCAN in VASP at 420 eV (PAW, Γ point, dipole correction) then relaxed it for up to 12 steps, towards 0.12 eV/Å. Atoms tagged 0 stayed where the potentials put them, and those tagged 2 moved as one body. A threshold shift is the vacuum step of a blank, which is the same stack with a layer of HfO₂, less this stack's. The learned potential is poor for open 4f shells, so it melted Y in place of Eu, and only the DFT relaxation tells the two apart. There Eu is trivalent, with its 4f electrons held in the core, so their levels are left out of the gap. The learned potential is poor for open 4f shells, so it melted La in place of Pr, and only the DFT relaxation tells the two apart. There Pr is trivalent, with its 4f electrons held in the core, so their levels are left out of the gap. Our DFT code has no PAW file of Eu, Gd or Yb with 4f in the core, so VASP calculated these cells. The undoped ones are our DFT code's.", "check_against_measurements": "This method missed its check: for six elements, differences between mean shifts were 0.32 V off, where 0.25 was allowed and predicting no change gives 0.44. That supports a large change's direction, and not its size. The other quantities are unchecked. No measured shift was compared for Eu. No measured shift was compared for Pr.", "limits": "There is no silicon channel, gate metal or fixed charge, and the layer was put at the interface by hand. The potentials have no explicit long-range electrostatics. PET-MAD's energies favour large dipoles more than r²SCAN's do, so it probably exaggerates differences between layers. The slab's free faces can set its gap. The melt's height is fixed by an assumed volume for each oxide, which the added thickness mostly repeats.", "note": "This is one small glass. Its step scatters from glass to glass by 0.6 to 1.2 V, depending on the layer, so only the mean of many is a prediction. A state's shares are of its weight inside VASP's PAW spheres, and another division would give other shares.", "caution": "Some of these results are doubtful; see the notes after them.", "zero_of_the_shifts": "The blank only adds HfO₂ to HfO₂, which should shift nothing, yet its vacuum step lies 0.26 ± 0.05 V from that of the stack with no layer, for an unknown cause. So the zero of these shifts is unsure by about that much, and those from the blank were mostly more negative than the measured ones.", "threshold_shift_of_all_cells_V": {"mean": -0.383, "standard_error": 0.066, "cells": 128, "mean_from_the_stack_with_no_layer": -0.118}, "r2SCAN": {"vacuum_step_hafnia_less_silica_eV": -1.508, "slab_gap_eV": 4.115, "highest_filled_state_shares": {"O": 0.83, "Si": 0.0, "Hf": 0.05, "Eu": 0.12, "Pr": 0.01}, "lowest_empty_state_shares": {"O": 0.15, "Si": 0.0, "Hf": 0.83, "Eu": 0.02, "Pr": 0.0}, "threshold_shift_V": -0.11, "largest_force_left_eV_per_angstrom": 0.144, "dopants": {"Eu": {"effective_coordination_number": 5.04, "oxygen_bond_angstrom": 2.278, "share_of_its_oxygens_on_Si": 0.31, "share_of_its_oxygens_on_Hf": 0.65}, "Pr": {"effective_coordination_number": 5.4, "oxygen_bond_angstrom": 2.39, "share_of_its_oxygens_on_Si": 0.33, "share_of_its_oxygens_on_Hf": 0.42}}, "Si_O_Si_bridges": 42, "oxygens_on_one_Si": 12, "O_O_bonds": 0}, "structure_from_the_learned_potentials": {"cell_angstrom": [10.5, 10.5, 29.0], "elements": "O O O O Si O Si O O O O O Si O O Si Si Si O Si Si O O O Si O Si O O Si O O O Si O O O O O Si Si O O Si O O O O O Si Si O O O O O O Si Si O Si O O O Si Si O O Si O O Si O O Hf Hf O O O O O O O O O Hf Hf O Hf O Hf Hf Hf Hf O O Hf O Hf O O O O O O O O Hf Hf O Hf Hf Hf O O O Hf O O O O O O Hf O Hf O O O O O O Hf Hf O O O Hf O O O O Hf Hf O O Eu O O O O Pr O O Pr O Eu Eu Eu Eu Eu O O O", "tags": "10110000110111101011100100001110110111110001000101110100000011100101001011211212112221121211122221221211121222221122222121121111121221211112221211111111111111111111", "positions_angstrom": [[3.422, 9.08, 8.7], [8.443, 6.073, 7.596], [8.538, 6.269, 12.606], [8.154, 0.315, 16.612], [9.724, 2.888, 8.077], [2.887, 0.908, 7.782], [4.263, 3.494, 6.75], [10.034, 6.24, 5.586], [1.11, 9.577, 9.526], [2.795, 0.701, 10.409], [4.219, 4.968, 6.083], [10.02, 6.762, 10.0], [4.38, 3.427, 9.896], [6.226, 6.454, 11.836], [2.063, 7.055, 10.01], [7.697, 0.242, 5.607], [2.117, 1.913, 11.224], [8.454, 5.959, 5.963], [6.065, 1.796, 13.223], [4.801, 6.117, 11.112], [3.619, 5.721, 14.912], [3.634, 6.554, 7.944], [2.22, 6.694, 5.78], [0.505, 2.047, 11.142], [1.938, 1.7, 6.695], [7.77, 4.581, 5.372], [6.352, 8.117, 5.866], [4.83, 7.526, 5.722], [0.895, 5.17, 11.586], [6.648, 2.511, 11.89], [7.934, 5.327, 10.103], [3.028, 2.708, 5.994], [8.942, 8.739, 8.742], [9.129, 5.671, 9.049], [8.655, 2.882, 6.89], [9.267, 1.858, 9.23], [4.882, 6.707, 14.642], [3.84, 4.246, 14.235], [2.904, 3.3, 10.688], [9.493, 1.4, 10.779], [7.491, 9.409, 8.25], [9.236, 10.458, 5.163], [0.541, 7.594, 7.681], [1.416, 7.786, 13.88], [6.641, 9.567, 5.134], [3.904, 3.24, 8.342], [10.012, 4.357, 8.712], [6.855, 9.687, 9.676], [6.643, 8.289, 7.449], [3.38, 7.543, 9.202], [7.546, 5.441, 11.685], [4.585, 7.464, 10.261], [7.672, 0.173, 7.241], [2.479, 8.965, 14.299], [0.144, 10.117, 7.448], [0.609, 8.67, 5.28], [5.844, 3.1, 6.578], [0.024, 8.908, 8.529], [0.727, 7.261, 6.08], [7.322, 1.73, 5.055], [0.861, 6.656, 11.018], [3.626, 5.708, 12.076], [4.982, 4.912, 10.034], [1.306, 0.767, 5.523], [0.179, 10.134, 5.818], [2.509, 10.363, 9.034], [0.671, 2.4, 7.496], [0.829, 7.682, 12.328], [3.73, 6.478, 6.347], [7.495, 7.1, 5.321], [5.503, 2.486, 10.659], [7.357, 3.101, 5.961], [8.055, 3.799, 18.59], [0.492, 3.93, 17.874], [7.424, 7.083, 23.517], [1.024, 3.803, 19.787], [6.645, 8.572, 15.843], [8.572, 1.833, 23.945], [0.774, 1.064, 15.418], [8.898, 3.584, 22.132], [7.622, 6.409, 18.59], [10.073, 8.823, 20.314], [3.322, 5.33, 23.942], [0.924, 3.58, 21.939], [0.885, 8.832, 23.898], [0.791, 10.383, 19.737], [1.134, 9.753, 16.002], [8.573, 8.831, 23.945], [6.445, 3.411, 19.727], [6.173, 3.585, 21.932], [2.258, 4.37, 12.761], [0.876, 2.989, 15.958], [0.588, 7.02, 19.763], [7.424, 3.583, 23.518], [3.328, 8.837, 23.941], [6.132, 8.834, 23.886], [4.764, 8.835, 22.412], [0.03, 1.816, 19.976], [10.016, 8.834, 22.423], [3.327, 1.834, 23.941], [4.72, 7.372, 18.34], [3.643, 3.583, 22.124], [6.948, 4.069, 12.272], [3.245, 5.623, 16.447], [0.239, 8.237, 14.971], [3.648, 7.084, 22.132], [1.99, 8.546, 19.696], [4.763, 1.835, 22.412], [7.427, 0.082, 23.518], [0.883, 1.835, 23.9], [10.015, 1.834, 22.424], [2.177, 3.582, 23.522], [6.297, 0.093, 19.844], [5.055, 1.844, 20.27], [8.896, 7.086, 22.127], [6.127, 5.334, 23.889], [2.177, 7.083, 23.523], [6.174, 7.082, 21.93], [0.926, 7.086, 21.938], [5.383, 5.282, 20.165], [3.647, 0.086, 22.125], [1.113, 3.92, 14.326], [4.95, 8.918, 20.372], [2.182, 0.083, 23.524], [2.076, 5.663, 19.639], [6.251, 7.185, 19.71], [5.256, 3.39, 18.123], [2.809, 9.179, 16.946], [7.558, 1.568, 19.592], [0.88, 5.338, 23.89], [5.041, 0.094, 18.233], [8.57, 5.336, 23.942], [4.761, 5.333, 22.414], [3.856, 1.874, 18.254], [6.131, 1.836, 23.885], [2.616, 0.463, 19.13], [10.121, 5.274, 20.334], [9.071, 5.15, 17.466], [10.25, 6.796, 17.975], [8.9, 0.083, 22.132], [0.926, 0.082, 21.943], [6.175, 0.082, 21.932], [3.632, 9.102, 18.803], [10.011, 5.336, 22.418], [9.554, 10.364, 11.139], [4.924, 0.205, 15.111], [4.05, 2.004, 14.412], [8.146, 1.974, 11.533], [2.833, 3.241, 19.25], [2.217, 6.337, 14.135], [0.13, 10.111, 17.798], [8.475, 8.454, 17.354], [9.375, 3.29, 16.233], [7.468, 8.968, 13.381], [8.133, 8.654, 11.277], [2.569, 2.147, 12.775], [8.976, 1.815, 17.889], [3.816, 5.211, 18.441], [7.171, 6.973, 14.346], [4.451, 8.687, 15.592], [7.057, 0.084, 14.752], [7.315, 8.956, 19.335], [8.348, 6.201, 15.982], [2.972, 2.302, 16.478]]}, "structure_after_r2SCAN": {"cell_angstrom": [10.5, 10.5, 29.0], "elements": "O O O O Si O Si O O O O O Si O O Si Si Si O Si Si O O O Si O Si O O Si O O O Si O O O O O Si Si O O Si O O O O O Si Si O O O O O O Si Si O Si O O O Si Si O O Si O O Si O O Hf Hf O O O O O O O O O Hf Hf O Hf O Hf Hf Hf Hf O O Hf O Hf O O O O O O O O Hf Hf O Hf Hf Hf O O O Hf O O O O O O Hf O Hf O O O O O O Hf Hf O O O Hf O O O O Hf Hf O O Eu O O O O Pr O O Pr O Eu Eu Eu Eu Eu O O O", "tags": "10110000110111101011100100001110110111110001000101110100000011100101001011211212112221121211122221221211121222221122222121121111121221211112221211111111111111111111", "positions_angstrom": [[3.399, 9.058, 8.669], [8.443, 6.073, 7.596], [8.538, 6.277, 12.477], [8.076, 0.083, 16.604], [9.724, 2.888, 8.077], [2.887, 0.908, 7.782], [4.263, 3.494, 6.75], [10.034, 6.24, 5.586], [1.104, 9.574, 9.529], [2.81, 0.669, 10.393], [4.219, 4.968, 6.083], [9.963, 6.761, 9.963], [4.365, 3.422, 9.892], [6.188, 6.414, 11.803], [2.009, 7.027, 9.966], [7.697, 0.242, 5.607], [2.1, 1.872, 11.184], [8.454, 5.959, 5.963], [6.025, 1.799, 13.202], [4.738, 6.092, 11.115], [3.462, 5.737, 14.806], [3.634, 6.554, 7.944], [2.22, 6.694, 5.78], [0.493, 2.04, 11.097], [1.938, 1.7, 6.695], [7.77, 4.581, 5.372], [6.352, 8.117, 5.866], [4.83, 7.526, 5.722], [0.837, 5.147, 11.53], [6.631, 2.503, 11.877], [7.882, 5.284, 10.037], [3.028, 2.708, 5.994], [8.943, 8.739, 8.725], [9.104, 5.653, 9.031], [8.655, 2.882, 6.89], [9.248, 1.854, 9.218], [4.723, 6.707, 14.496], [3.692, 4.235, 14.214], [2.885, 3.269, 10.67], [9.472, 1.393, 10.765], [7.491, 9.409, 8.25], [9.236, 10.458, 5.163], [0.541, 7.594, 7.681], [1.247, 7.724, 13.806], [6.641, 9.567, 5.134], [3.904, 3.24, 8.342], [10.012, 4.357, 8.712], [6.86, 9.673, 9.682], [6.643, 8.289, 7.449], [3.345, 7.53, 9.196], [7.518, 5.419, 11.617], [4.502, 7.462, 10.306], [7.672, 0.173, 7.241], [2.276, 8.906, 14.29], [0.144, 10.117, 7.448], [0.609, 8.67, 5.28], [5.844, 3.1, 6.578], [0.024, 8.908, 8.529], [0.727, 7.261, 6.08], [7.322, 1.73, 5.055], [0.804, 6.633, 10.963], [3.565, 5.626, 12.055], [4.951, 4.913, 10.018], [1.306, 0.767, 5.523], [0.179, 10.134, 5.818], [2.506, 10.347, 9.017], [0.671, 2.4, 7.496], [0.724, 7.689, 12.237], [3.73, 6.478, 6.347], [7.495, 7.1, 5.321], [5.498, 2.491, 10.642], [7.357, 3.101, 5.961], [7.814, 3.557, 18.501], [0.27, 3.498, 17.829], [7.246, 6.74, 23.402], [0.861, 3.486, 19.717], [6.582, 8.452, 15.781], [8.394, 1.49, 23.83], [0.468, 0.898, 15.463], [8.72, 3.241, 22.017], [7.428, 6.153, 18.482], [9.879, 8.48, 20.215], [3.144, 4.986, 23.828], [0.746, 3.237, 21.824], [0.707, 8.489, 23.783], [0.604, 10.047, 19.667], [0.933, 9.573, 15.947], [8.395, 8.488, 23.83], [6.235, 3.089, 19.615], [5.995, 3.242, 21.818], [2.151, 4.308, 12.711], [0.64, 2.823, 15.844], [0.399, 6.693, 19.67], [7.246, 3.24, 23.404], [3.15, 8.494, 23.827], [5.954, 8.491, 23.772], [4.586, 8.492, 22.297], [-0.158, 1.483, 19.947], [9.838, 8.49, 22.308], [3.149, 1.49, 23.826], [4.552, 7.128, 18.238], [3.466, 3.24, 22.009], [6.947, 4.062, 12.254], [3.081, 5.717, 16.342], [0.033, 8.091, 14.885], [3.47, 6.741, 22.017], [1.787, 8.217, 19.63], [4.585, 1.492, 22.297], [7.249, -0.261, 23.404], [0.705, 1.492, 23.785], [9.837, 1.491, 22.309], [1.999, 3.239, 23.407], [6.092, -0.209, 19.73], [4.844, 1.508, 20.16], [8.718, 6.743, 22.012], [5.949, 4.991, 23.774], [1.999, 6.74, 23.408], [5.996, 6.739, 21.816], [0.748, 6.743, 21.823], [5.207, 4.967, 20.034], [3.469, -0.257, 22.01], [0.998, 3.781, 14.242], [4.758, 8.616, 20.279], [2.004, -0.26, 23.409], [1.866, 5.331, 19.494], [6.056, 6.896, 19.598], [5.068, 3.021, 17.998], [2.571, 9.031, 16.928], [7.338, 1.28, 19.491], [0.702, 4.994, 23.776], [4.822, -0.238, 18.121], [8.392, 4.993, 23.827], [4.583, 4.99, 22.299], [3.632, 1.555, 18.193], [5.953, 1.493, 23.771], [2.425, 0.154, 19.117], [9.947, 4.948, 20.239], [8.824, 4.921, 17.369], [10.074, 6.48, 17.887], [8.722, -0.26, 22.018], [0.748, -0.261, 21.828], [5.997, -0.261, 21.818], [3.412, 8.796, 18.751], [9.833, 4.993, 22.303], [9.552, 10.362, 11.144], [4.879, 0.141, 15.096], [3.979, 1.967, 14.412], [8.126, 1.966, 11.516], [2.659, 2.92, 19.205], [2.049, 6.274, 14.011], [-0.057, 9.778, 17.756], [8.347, 8.212, 17.312], [9.159, 3.186, 16.093], [7.398, 8.91, 13.287], [8.18, 8.615, 11.234], [2.518, 2.085, 12.739], [8.91, 1.609, 17.869], [3.633, 4.903, 18.262], [7.046, 6.887, 14.23], [4.363, 8.622, 15.649], [7.042, 0.029, 14.678], [7.108, 8.665, 19.247], [8.159, 6.041, 15.929], [2.743, 2.144, 16.453]]}, "notes_on_the_results": {"known_limit": "Where our DFT code holds a lanthanide's 4f shell in the core, it uses pslibrary's PAW files with an added f projector. That projector was set by agreement with VASP, so a repeat in VASP isn't wholly independent. "}, "run_times": ["melt and quench of 2 cells with the learned potential PET-MAD, 64 runs (164 atoms): 2,054 to 5,279 s each on 4 vCPUs (AMD EPYC, Intel Xeon).", "r²SCAN relaxation in VASP, 128 runs (164 atoms): 1,186 to 5,922 s each on 16 vCPUs (AMD EPYC, Intel Xeon).", "HSE06 single point in VASP, 4 runs (164 atoms): 1,214 to 2,394 s each on 16 vCPUs (AMD EPYC)."]}